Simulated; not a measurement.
{"formula": "MnPd2Ag", "space_group": "I4/mmm", "property": "electric field gradients and quadrupole couplings", "method": {"name": "r²SCAN", "program": "our DFT code", "known_error": "In our tests on 74 crystals, none a known magnet or with a U, 83 quadrupole couplings lay typically 10% from the measured ones, but small ones can be far off, and in four salts with nearly degenerate d orbitals Fe's Mössbauer splittings were mostly 1.6 to 3 times too large."}, "notes": ["The gradients are for atoms at rest. Vzz is the tensor's principal value of largest size. A coupling is the size of eQVzz/h, for the isotope's tabulated quadrupole moment Q (Stone, IAEA, INDC(NDS)-0833, 2021).", "The gradient at Pd is what is left of large parts that cancel. In our repeats of gradients over 0.3 × 10²¹ V/m² that passed our other checks, our DFT code's and VASP's sizes differed by over a quarter at 3 of 36 sites of Pd and 12 of 55 of Pt.", "The gradients are those of the magnetic state, whose order, uneven filling of the orbitals or slight distortion can give a site a gradient or an asymmetry that the structure's symmetry forbids. Where it makes a site's atoms differ, the largest is given. An NQR line leaves out the hyperfine field of that order, which would split it.", "The remaining notes are on the crystal's structure and ground state.", "r²SCAN can give a metal moments that are too large, or that the real one lacks, and can choose the wrong order."], "caution": "Some of these results are doubtful; see the notes after them.", "values": {"sites": {"Mn": {"Vzz_1e21_V_per_m2": -1.4, "asymmetry": 0.0, "Vzz_axis": "along c", "isotope": "55Mn", "quadrupole_coupling_size_MHz": 11.1, "highest_NQR_line_MHz": 3.34}, "Pd": {"Vzz_1e21_V_per_m2": 4.94, "asymmetry": 0.0, "isotope": "105Pd", "quadrupole_coupling_size_MHz": 78.9, "highest_NQR_line_MHz": 23.7}, "Ag": {"Vzz_1e21_V_per_m2": -3.86, "asymmetry": 0.0}}}, "structure": {"cell": {"a": 4.1, "c": 7.382}, "sites": [["Mn", "2a", 0, 0, 0], ["Pd", "4d", 0, 0.5, 0.25], ["Ag", "2b", 0, 0, 0.5]], "relaxed_in": "r²SCAN", "starting_structure": "a calculated one from the Alexandria database"}, "ground_state": {"method": "r²SCAN", "program": "our DFT code", "energy_above_hull_meV_per_atom": 45, "magnetic_order": "antiferromagnetic"}, "notes_on_the_results": {"notes": ["By Löwdin's projections, Mn's d orbitals hold 5.39 electrons, and dxy + dx²−y² − (dxz + dyz)/2 − dz² is −0.02, with z along the axis of Vzz. These counts move charge from anions to cations, so they compare only between sites with like neighbours, and to about 0.03 electron. A positive imbalance makes Vzz more positive, but uneven p orbitals, which aren't counted, often outweigh it.", "At Pd and Ag, a coarser mesh of k-points may change the gradient by up to a quarter, or by 0.04 × 10²¹ V/m² where it is small.", "The remaining notes are on the crystal's structure and ground state.", "The crystal's relaxation began in space group Fm-3m with 4 atoms in the primitive cell, and didn't keep that symmetry.", "Against the structure on which the magnetic orders were first compared, the lowest one's relaxation strains the crystal by up to 16.0%."]}, "run_times": {"this_property": ["Our DFT code, r²SCAN single point with electric field gradients, 2 runs (8 atoms, spin-polarised): 24 s (1,452 k-points) and 51 s (3,150 k-points) on 16 vCPUs (Intel Xeon).", "Our DFT code, r²SCAN single point (8 atoms, 2,048 k-points, spin-polarised): 43 s on 16 vCPUs (Intel Xeon).", "Together these used 31 vCPU-minutes."]}}